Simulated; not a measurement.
{"formula": "NaAgIn2S4", "space_group": "I-4", "property": "spin–orbit splittings at the band edges", "method": {"name": "r²SCAN with spin–orbit coupling", "program": "dft", "known_error": "In our tests on 11 semiconductors with no atom heavier than tellurium, r²SCAN's split-off energies were typically 5% under the measured ones (in Carrier and Wei, arXiv:cond-mat/0403409), while its gaps are usually too narrow, and its spin splittings have had only one test against measurement (Sakano et al., arXiv:1205.3005)."}, "notes": ["The bands, and so the gap, were made self-consistent with spin–orbit coupling, with no atom moved.", "The remaining notes are on the crystal's structure and ground state.", "r²SCAN+rVV10 puts Cu's and Ag's filled d levels too high, so such a compound's gap is typically 0.6 to 1.1 eV too narrow, and can close."], "values": {"r²SCAN_gap_without_the_coupling_eV": 1.59, "r²SCAN_gap_with_the_coupling_eV": 1.59, "valence_top_at": "Γ", "conduction_bottom_at": "Γ", "valence_spin_splitting_meV": 0, "valence_spin_splitting_coefficient_α_eV_Å": "under 0.05", "conduction_spin_splitting_meV": 0, "conduction_spin_splitting_coefficient_α_eV_Å": "under 0.05"}, "structure": {"cell": {"a": 6.087, "c": 10.891}, "sites": [["Na", "2a", 0, 0, 0], ["Ag", "2c", 0, 0.5, 0.25], ["In", "2b", 0, 0, 0.5], ["In", "2d", 0, 0.5, 0.75], ["S", "8g", 0.2277, 0.2416, 0.6294]], "relaxed_in": "r²SCAN+rVV10", "starting_structure": "a calculated one from the Open Quantum Materials Database"}, "ground_state": {"method": "r²SCAN+rVV10", "program": "dft", "energy_above_hull_meV_per_atom": 45, "magnetic_order": "none"}, "notes_on_the_results": {"notes": ["Without the coupling, the valence edge at Γ has three levels within 250 meV. With it, the second pair of levels there lies 247 meV lower than the first, and the third 255 meV lower. The closest fit to one threefold level has a split-off energy of 13 meV. That doesn't count as a value, since unrelated levels can fit so small an energy by chance.", "Without the coupling, the conduction edge isn't a threefold level that lies clear of the other bands, so it gets no split-off energy.", "Spins at the valence edge: the band's two branches lie within 1 meV of each other. Near Γ they have no splitting that is linear in k, or one with a coefficient under 0.05 eV Å. The fit gives about 0.021, which is too small to be resolved here.", "Spins at the conduction edge: the band's two branches lie within 1 meV of each other. Near Γ they have no splitting that is linear in k, or one with a coefficient under 0.05 eV Å. The fit gives about 0.035, which is too small to be resolved here."]}, "run_times": {"this_property": ["r²SCAN single point, 2 runs (8 atoms): 9 s (4×4×4 k-mesh) and 15 s (200 k-points) on 4 vCPUs (Intel Xeon).", "r²SCAN single point with band energies, 2 runs (8 atoms, 4×4×4 k-mesh): 8 s (bands at 3 k-points) and 32 s (bands at 62 k-points) on 4 vCPUs (Intel Xeon).", "r²SCAN+SOC single point with band energies (8 atoms, 4×4×4 k-mesh, with a search for the band edges over many further k-points): 31 s on 16 vCPUs (Intel Xeon).", "Together these used 13 vCPU-minutes."]}}